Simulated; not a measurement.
{"formula": "C12H32Au2Cl8N2O6", "space_group": "P-1", "property": "effective masses", "method": {"name": "r²SCAN+rVV10 without spin–orbit coupling or phonons, as the bare bands' conductivity masses, averaged over each edge's carriers at 300 K", "program": "The DFT code and BoltzTraP2 26.3.1"}, "notes": ["A carrier's mass is the harmonic mean over directions.", "The distance to the next band is the least at one k-point, among the states within 0.1 eV of the edge.", "A density-of-states mass gives the effective density of states at 300 K, and can lie under the conductivity mass where a band isn't parabolic.", "Spin–orbit coupling on its heavy atoms can change the masses markedly.", "Values are capped at 50 mₑ. A heavier mass is only rough, and the interpolation's noise can make it far too light.", "Coordinates of k are in the reciprocal axes of the conventional cell."], "caution": "Some of these results are doubtful; see the notes after them.", "structure": {"cell": {"a": 7.922, "b": 8.387, "c": 11.067, "alpha": 71.86, "beta": 76.39, "gamma": 74.25}, "sites": [["N", "2i", 0.1206, 0.477, 0.2413], ["H", "2i", 0.0612, 0.1626, 0.3734], ["H", "2i", 0.045, 0.5306, 0.3165], ["H", "2i", 0.1034, 0.3211, 0.13], ["H", "2i", 0.0955, 0.5308, 0.8328], ["H", "2i", 0.0916, 0.8454, 0.7175], ["H", "2i", 0.1181, 0.8492, 0.4314], ["H", "2i", 0.14, 0.5801, 0.1634], ["H", "2i", 0.1785, 0.4327, 0.529], ["H", "2i", 0.1865, 0.2564, 0.6306], ["H", "2i", 0.2822, 0.8973, 0.494], ["H", "2i", 0.2799, 0.2731, 0.3581], ["H", "2i", 0.3657, 0.3187, 0.1905], ["H", "2i", 0.4145, 0.7785, 0.3056], ["H", "2i", 0.427, 0.5905, 0.1971], ["H", "2i", 0.4986, 0.6386, 0.4458], ["H", "2i", 0.4616, 0.5887, 0.6934], ["Au", "2i", 0.2728, 0.9502, 0.9302], ["C", "2i", 0.0181, 0.3774, 0.2058], ["C", "2i", 0.0458, 0.7595, 0.6813], ["C", "2i", 0.2346, 0.7934, 0.4804], ["C", "2i", 0.2994, 0.3752, 0.2703], ["C", "2i", 0.3788, 0.6938, 0.4005], ["C", "2i", 0.4074, 0.4879, 0.2857], ["O", "2i", 0.106, 0.3506, 0.5822], ["O", "2i", 0.1867, 0.6783, 0.6007], ["O", "2i", 0.31, 0.5606, 0.3882], ["Cl", "2i", 0.153, 0.9144, 0.1446], ["Cl", "2i", 0.2768, 0.6675, 0.9496], ["Cl", "2i", 0.2875, 0.2258, 0.9131], ["Cl", "2i", 0.3761, 0.9897, 0.7117]], "relaxed_in": "r²SCAN+rVV10", "starting_structure": "a measured one from the Crystallography Open Database"}, "values": {"electron_mass_mₑ": 2.4, "electron_masses_by_direction_mₑ": {"along b": 0.83, "at 4° from the normal to the ab plane": 32, "at 13° from the normal to the bc plane": "over 50"}, "electron_density_of_states_mass_mₑ": 5.9, "effective_density_of_conduction_states_at_300_K_per_cm3": 3.6e+20, "conduction_bottom_at": "zone-boundary point k = (0.5, 0, 0)", "distance_to_the_next_conduction_band_eV": 0.03, "hole_mass_mₑ": 32, "hole_masses_by_direction_mₑ": {"along [1−10]": 12, "at 8° from c": "over 50", "at 23° from [11−1]": "over 50"}, "hole_density_of_states_mass_mₑ": 14, "effective_density_of_valence_states_at_300_K_per_cm3": 1.4e+21, "valence_top_at": "zone-boundary point k = (0.5, 0.5, 0.5)", "distance_to_the_next_valence_band_eV": 0.07}, "ground_state": {"method": "r²SCAN+rVV10", "program": "dft", "energy_above_hull_meV_per_atom": 180, "magnetic_order": "none"}, "notes_on_the_results": {"notes": ["Electrons, whose edge lies at the zone-boundary point k = (0.5, 0, 0): 0.83 mₑ along b, 31.6 at 4° from the normal to the ab plane and 280 at 13° from the normal to the bc plane, with a harmonic mean of 2.42. Their density-of-states mass, with all bands and valleys, is 5.92 mₑ. At the edge's own wavevector, the next band lies 0.06 eV higher. Among the states within 0.1 eV of the edge, that vertical distance falls to about 0.03 eV.", "Holes, whose edge lies at the zone-boundary point k = (0.5, 0.5, 0.5): 11.9 mₑ along [1−10], 150 at 8° from c and 580 at 23° from [11−1], with a harmonic mean of 32.4. Their density-of-states mass, with all bands and valleys, is 14.4 mₑ. At the edge's own wavevector, the next band lies 0.20 eV lower. Among the states within 0.1 eV of the edge, that vertical distance falls to about 0.07 eV.", "The gap of these bands, 1.47 eV, is well under HSE06's with spin–orbit coupling, 2.71, so their edges may be other states than the real ones, or have other shapes.", "The remaining notes are on the crystal's structure and ground state.", "In our tests on crystals of molecules, so narrow a gap in r²SCAN+rVV10 was typically 25 to 40% narrower than HSE06's."], "on_the_method": {"known_error": "We have no test on crystals of molecules or on bands as narrow as its holes', whose masses depend strongly on the functional, and whose real carriers often hop as small polarons."}}, "run_times": {"this_property": ["r²SCAN+rVV10 single point with band energies, 5 runs (62 atoms, 18 k-points): from 29 s (bands at 272 k-points) to 1.9 min (bands at 320 k-points) on 16 vCPUs, summing to 6.1 min.", "BoltzTraP2, band interpolation and Boltzmann transport (62 atoms, 6 bands, 578 irreducible k-points): 7 s on 4 vCPUs (AMD EPYC).", "Together these used 98 vCPU-minutes."]}}